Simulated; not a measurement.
{"formula": "WSe2", "space_group": "P6_3/mmc", "property": "point defect", "of": {"defect": "interstitial Cr"}, "method": {"name": "HSE06 supercell at one k-point, with the atoms relaxed from where r²SCAN+rVV10 left them after a search in PBEsol, and corrected for its size, with r²SCAN+rVV10's changes of energy in a larger supercell of 114 atoms", "program": "VASP 6.6.1, with our DFT code for the band gap and the permittivities, and pydefect 0.10.1 for the correction", "known_error": "Twelve levels of V to Ni in five semiconductors, none an oxide or halide, lay 0.2 eV too near the valence band on average and up to 0.75; those tests had no larger supercell and no relaxation in the hybrid. This method failed a later check on impurities of many sorts, though it would have passed without the cases in Ge. It missed 11 of 52 measured levels, and we allowed at most a fifth. With each missed one put at a band edge, it was off by 17% of the gap on average, and a guess of mid-gap by 24%. That leaves out 54 more, which it hadn't settled or hadn't been run for. Of the 33 in hosts other than Ge it missed 2, and was off by 9%, against that guess's 24%."}, "notes": ["Charges from +4 to −4 were calculated, in a supercell of 54 atoms whose images lie 9.9 Å apart. There, at one mean-value k-point, away from Γ, VASP relaxed 46 defect structures with PBEsol, and then, with r²SCAN+rVV10, the best at each charge that the defect held. A relaxation stops, often at its first step in the second functional, once it is predicted to gain under 4 meV more in the first or 8 meV in the second, and that gain is counted. One that runs out of steps may have up to 50 meV left. The size correction (after Kumagai and Oba) uses a static permittivity of 6.4 to 14.6 by axis.", "Only its likeliest places were calculated, so a lower one may have been missed. Only the nearest neighbours are listed, so longer bonds may be left out.", "The remaining notes are on the crystal's structure and ground state.", "The gap in r²SCAN+rVV10 is typically 20 to 30% too narrow, by our tests."], "caution": "Some of these results are doubtful; see the notes after them.", "values": {"host_band_gap_eV": 1.52, "stable_charges": [2, 1, 0], "further_charges_may_be_stable": true, "transition_levels": [{"charges": "+2/+1", "above_valence_band_eV": 0.08, "below_conduction_band_eV": 1.44}, {"charges": "+1/0", "above_valence_band_eV": null, "below_conduction_band_eV": null}]}, "structure": {"cell": {"a": 3.3, "c": 13.149}, "sites": [["W", "2c", "1/3", "2/3", 0.25], ["Se", "4f", "1/3", "2/3", 0.6233]], "relaxed_in": "r²SCAN+rVV10", "starting_structure": "a measured one from the Crystallography Open Database"}, "ground_state": {"method": "r²SCAN+rVV10", "program": "our DFT code", "energy_above_hull_meV_per_atom": 0, "magnetic_order": "none"}, "notes_on_the_results": {"notes": ["VASP then relaxed the perfect cell and nine of the defect's structures in HSE06, on the same lattice but without dispersion forces. The perfect cell's atoms moved by up to 0.02 Å, which gained 0.13 eV, and the defect's structures were given the same moves beforehand. The valence-band top is the perfect cell's highest level, moved by r²SCAN's step from its k-point to the true top. The gap of 1.52 eV is HSE06's by our DFT code on r²SCAN's structure, plus the 0.02 eV by which relaxing widened it at the cell's k-point. These values leave out spin–orbit coupling, which narrows the ground state's gap by 0.08 eV.", "With r²SCAN+rVV10, VASP also relaxed the states that are stable or nearly so in a larger supercell, of 114 atoms whose images lie 14.4 Å apart, and corrected them likewise. That changed their energies by +0.23 eV at +2 and +0.05 eV at +1. HSE06 wasn't run in that cell, and its energies at those charges are given the same changes. A still larger cell might move a level by up to as much again, either way.", "As the Fermi level rises through the gap, the defect's charge goes from +2 to +1, then 0. (+2/+1) lies 0.08 eV above the valence-band top and 1.44 eV below the conduction-band bottom. (+1/0) isn't settled: at a charge of 0, a further electron may well be held like the one before it, but this method can't show by how much. It isn't known whether the defect can turn negative.", "Counting from the valence-band top, the study from r²SCAN+rVV10's energies, in HSE06's gap of 1.50 eV on r²SCAN's structure, has (+2/+1) at 0.02 eV; (+1/0) not settled.", "At a charge of +2, with four unpaired electrons and 91% of the atoms' spin on one Cr, it has 6 Se at 2.54 to 2.62 Å. At a charge of +1, with five unpaired electrons and 87% of the atoms' spin on one Cr, it has 6 Se at 2.60 Å.", "In HSE06 some of the charge is in a band at a charge of −1, so that state is left out.", "The defect's own relaxation in HSE06 gained 0.01 eV at +2, 0.01 eV at +1, 0.04 eV at 0, 0.19 eV at −2 and 0.02 eV at −4.", "Where Cr has a partly filled d or f shell, its levels are less sure, since its starting structures and spins come from semilocal functionals, and a hybrid too can misplace such a shell. That near the valence-band top, and at so high a charge, (+2/+1) may not lie in the gap at all, given the error of the correction for the cell's size.", "These further numbers aren't settled. Another state at a charge of 0 isn't counted, since some of the charge is in a band. States at a charge of −2 and −4 aren't counted, since a carrier is held only weakly or loosely, and a distortion that wasn't calculated might trap it. If they are counted, then by HSE06's own states, at +2, +1, 0, −1, −2 and −4, (+1/0) lies 0.15 eV inside the conduction band, the uncounted state at a charge of −2 misses being stable by 0.47 eV and the uncounted state at a charge of −4 misses being stable by 1.01 eV. The energy of so spread an electron depends on the cell. At its one k-point, the perfect crystal's lowest empty level lies 0.45 eV above the conduction-band bottom, and the electron gains up to 0.12 eV by exchange with itself.", "The functionals r²SCAN+rVV10, HSE06 and DD-RSH-CAM agree that this defect can turn positive (a donor level), and that it is stable at a charge of +2, +1 and 0. A level counts here however deep it is, and needn't dope the crystal. Further charges may be stable in each. The one level that can be compared is (+2/+1): r²SCAN+rVV10, HSE06 and DD-RSH-CAM put it 1%, 5% and 16% of the way up their gaps, and differ by 15% of the gap. Levels that aren't settled in r²SCAN+rVV10, HSE06 or DD-RSH-CAM are left out of this comparison, and the functionals may differ more on those. These results aren't independent: each hybrid starts from r²SCAN+rVV10's structures and spins and tries no other charge, and r²SCAN+rVV10 takes HSE06's band edges.", "Across a series of dopants between the atoms in this crystal, r²SCAN+rVV10, HSE06 and DD-RSH-CAM mostly agree on the trend of the levels that all three give as values. Among 8 dopants, 18 pairs of those levels have the same charges and lie at least 5% of the gap apart in some functional, and all three put 17 of these pairs in the same order. That leaves out any level that one of them doesn't settle, on which they may agree less. On whether a dopant can turn positive, negative, both or neither anywhere in the gap, they agree for 10 of the 11 whose stable charges all three give."]}, "run_times": {"this_property": ["Our DFT code, r²SCAN single point, 2 runs (6 atoms): 4 s (363 k-points) and 6 s (98 k-points) on 4 vCPUs.", "Our DFT code, r²SCAN single point with band energies, 3 runs (6 atoms): from 4 s (98 k-points, bands at 27 k-points) to 15 s (243 k-points, bands at 4 k-points) on 4 vCPUs, summing to 28 s.", "Our DFT code, HSE06 single point with band energies (6 atoms, 128 k-points, bands at 3 k-points): 21 s on 16 vCPUs (AMD EPYC).", "Our DFT code, r²SCAN DFPT Γ-point phonons, permittivity and Born charges with their ground state (6 atoms, 128 k-points, further k-points of its own for the field's response): 44 s on 4 vCPUs (AMD EPYC 9R45).", "pydefect, finite-size charge corrections, 60 runs: 1 to 3 s each on 4 vCPUs, summing to 2.2 min.", "Its runs, timed or not, include those on the perfect crystal, and the semilocal search for the defect's structures."]}}